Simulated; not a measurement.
{"material": "A free film of polar orthorhombic (Pca2₁) Hf0.5Zr0.5O2 with (011) faces, 8 layers of cations thick, at its crystal's own lattice, with 1 × (F⁻ added on the polarisation's positive face and H⁺ added on its negative one) in the cell", "series": ["A free film of polar orthorhombic (Pca2₁) Hf0.5Zr0.5O2 with (011) faces, 8 layers of cations thick, at its crystal's own lattice. What changes is what cancels the polarisation's bound charge.", "A free film of a compound in the phase polar orthorhombic (Pca2₁) with (011) faces, 8 layers of cations thick, at its crystal's own lattice, with 1 × (F⁻ added on the polarisation's positive face and H⁺ added on its negative one) in the cell. What changes is the compound."], "method": "Plane-wave PAW DFT in VASP 6.6.1, with static nuclei and a 600 eV cutoff, on a neutral periodic film of Zr8Hf8O32HF with 14 Å of vacuum and a dipole correction. It was cut from the crystal's r²SCAN+rVV10 structure (indexed on a cell of 5.248, 5.039 and 5.061 Å at 90.0°, 90.2° and 90.0°), with a face of 5.248 × 7.142 Å at 89.9°. Hf and Zr fill alternate planes, which cross the film. Energies are on a 2×1 k-mesh that is shifted off Γ. Levels are on a 2×2 one with Γ, which can miss a band's edge, and so are HSE06's energies, as differences from r²SCAN+rVV10's. One-shot HSE06 is HSE06's energy and levels on r²SCAN+rVV10's orbitals, without self-consistency. There is no vibrational energy, substrate or electrode. The learned potential PET-MAD, with an electrostatic term of ours, relaxed 984 arrangements of a face on 2 cuts of the crystal, with the inside held, and then 39 whole films. With its steps, r²SCAN+rVV10 relaxed 3 structures, and this is the lowest that keeps the phase. The others ended +0.10 and +0.14 eV from it. No larger cell was searched, and no other phase unless the film fell into it. Every atom was free, with no symmetry. The other functionals' values are single points on that structure and on its crystal's. By our own marks, a film keeps its phase if at most a twentieth of its middle layers' bonds break, as few are new, and as vectors they lie within 0.35 Å of the crystal's on average. A bond that moves by over 1.2 Å counts as broken.", "known_errors": ["We have no measured energy for this sort of ending.", "The crystals' ionisation energies in HSE06, one-shot or self-consistent, against 9 from photoemission on oxides and GaN: 7% off on average (our mark is 10%), and 3 are too large in size; the changes between them are 71% off (mark 50%), and 24 of 27 go the right way. This missed our marks.", "A search with twice the effort, from another seed, found a lower form, by over 0.02 J/m², in 3 of 34 films with an ending or moved ions that keep their phase. The largest gain was 0.09 J/m², or 8% of their mean surface energy.", "The records give the forms so found, but a film with no such start may have missed as much.", "With hydrogen on the faces, the levels depend on which of several nearly tied arrangements is lowest. In 33 of our first 94 watered films with several forms, those within 0.1 eV of each other differed by over 0.5 eV in the vacuum's step, and by up to 1.9 eV, or 30% of an ionisation energy.", "In PBEsol, Quantum ESPRESSO's energies for each area differ from VASP's by 1.1% on average, in 82 of our bare films.", "On average over the 306 of our bare Hf0.5Zr0.5O2 films that had both, one-shot HSE06 differs from self-consistent HSE06 by 0.2% in the energy for each area, +0.05 eV (+0.6%) in the ionisation energy and +0.13 eV (+2.4%) in the gap."], "doubts": ["Some of these results are doubtful; see the notes after them."], "thickness_at_the_crystal's_density_nm": 1.43, "r²SCAN+rVV10_phase": "Of the 81 bonds that its middle has as cut, it has broken 0, and it has made 1 new. As vectors they lie 0.10 Å from the crystal's. The coordination there is 6.7. So it keeps its phase.", "energies": {"about": "The film's energy over that of its crystal and the gases, for the area of its two faces, so it's their mean. The cell takes up 1 HF, as free molecules at 0 K.", "surface_energy_J_per_m2": {"r²SCAN+rVV10": 1.27, "r²SCAN": 1.043, "PBEsol": 0.967, "LDA": 1.134, "one-shot HSE06": 0.954, "HSE06": 0.951, "spread_as_percent_of_the_main_value": 25}, "the_compound's_usual_phase": "monoclinic (P2₁/c)", "the_film's_energy_over_that_phase's_crystal_and_the_gases_meV_per_cation": {"r²SCAN+rVV10": 410.1, "r²SCAN": 359.7, "PBEsol": 338.0, "LDA": 374.8, "one-shot HSE06": 345.2, "HSE06": 344.7}, "its_own_crystal's_part_of_that_meV_per_cation": {"r²SCAN+rVV10": 38.7, "r²SCAN": 54.6, "PBEsol": 55.2, "LDA": 43.3, "one-shot HSE06": 66.1, "HSE06": 66.5}, "energy_of_the_change_from_the_bare_film_eV": {"for": "each pair of charges", "r²SCAN+rVV10": -3.578, "r²SCAN": -3.434, "PBEsol": -3.206, "LDA": -3.482, "one-shot HSE06": -3.187, "HSE06": -3.18, "methods_agree_on_the_sign": "yes"}}, "r²SCAN+rVV10_stress": {"about": "The film's stress beyond its crystal's, as the mean of its two faces. It's positive where a face would shrink, and x is along the cell's first axis.", "surface_stress_N_per_m": {"xx": -0.15, "yy": 3.64, "xy": 0.04}}, "r²SCAN+rVV10_polarisation": {"the_crystal's_bound_charge_by_formal_charges": "0.91 e on each face of the cell (39 μC/cm²), positive on the bottom", "opposite_charge_of_the_moved_ions_e": 1, "cations'_mean_shift_against_the_anions_along_x_y_and_the_normal_A": {"in_the_crystal": [0.016, 0.204, -0.203], "in_the_film's_middle": [0.02, 0.212, -0.213]}, "about_that_shift": "The film's is the crystal's, plus the mean change in each middle cation's offset from the centre of the 8 anions that are its nearest in the unstrained crystal.", "that_shift_in_the_middle_along_the_crystal's_as_percent_of_it": 104}, "levels_eV": {"the_top's_vacuum_over_the_bottom's": {"r²SCAN+rVV10": -2.48, "r²SCAN": -2.49, "PBEsol": -2.33, "LDA": -2.32, "HSE06": -2.67}, "about_the_edges": "Against the vacuum beside each face. The film's own edges are its last filled and first empty levels, wherever in the film they lie. The crystal's edges are those of the bulk, placed by the mean potential at the middle layers' cations, so they leave out surface states and confinement.", "the_film's_own_edges": {"r²SCAN+rVV10": {"top": {"ionisation_energy": 5.8, "electron_affinity": 1.8}, "bottom": {"ionisation_energy": 8.28, "electron_affinity": 4.29}, "gap": 4.0}, "one-shot HSE06": {"top": {"ionisation_energy": 6.55, "electron_affinity": 1.37}, "bottom": {"ionisation_energy": 9.03, "electron_affinity": 3.85}, "gap": 5.18}, "HSE06": {"top": {"ionisation_energy": 6.38, "electron_affinity": 1.42}, "bottom": {"ionisation_energy": 9.06, "electron_affinity": 4.09}, "gap": 4.96}}, "the_crystal's_edges": {"r²SCAN+rVV10": {"top": {"ionisation_energy": 6.14, "electron_affinity": 1.57}, "bottom": {"ionisation_energy": 8.62, "electron_affinity": 4.05}, "gap": 4.58}, "one-shot HSE06": {"top": {"ionisation_energy": 6.89, "electron_affinity": 1.1}, "bottom": {"ionisation_energy": 9.38, "electron_affinity": 3.58}, "gap": 5.79}, "HSE06": {"top": {"ionisation_energy": 6.79, "electron_affinity": 1.08}, "bottom": {"ionisation_energy": 9.46, "electron_affinity": 3.75}, "gap": 5.71}}, "change_in_the_crystal's_ionisation_energy_from_the_bare_film_as_the_faces'_mean": {"r²SCAN+rVV10": 1.13, "one-shot HSE06": 1.13, "HSE06": 1.19, "methods_agree_on_the_sign": "yes"}}, "r²SCAN+rVV10_structure": {"about": "Coordinations are Hoppe's effective ones, with their weighted bond lengths. An anion's charge is Bader's, with its hydrogens'. A face's anions are those down to 1.2 Å under its outer layer of cations.", "space_group_within_0.05_A": "P1", "its_cut_leaves_two_like_faces": false, "the_crystal": {"coordination": 6.8, "bond_A": 2.139, "bader_charge_e": 2.67, "anions": ["4 O on 3 cations at 2.11 Å, -1.33 e", "4 O on 4 cations at 2.18 Å, -1.34 e"]}, "layers_of_cations_from_the_top": {"coordination": [5.3, 6.8, 6.7, 6.7, 6.7, 6.8, 6.5, 5.5], "bond_A": [2.087, 2.146, 2.137, 2.138, 2.14, 2.143, 2.134, 2.075], "bader_charge_e": [2.62, 2.68, 2.67, 2.67, 2.67, 2.67, 2.65, 2.63]}, "spacings_between_them_A": [1.608, 1.876, 1.735, 1.839, 1.722, 1.975, 1.394], "their_changes_from_the_crystal's_percent": [-9.5, 4.6, -2.3, 2.5, -3.1, 10.1, -21.5], "each_face's_anions_and_any_foreign_ones_inside": {"top": ["1 O on 2 cations at 2.06 Å, -1.32 e", "3 O on 3 cations at 2.12 Å, -1.32 e", "1 OH on 2 cations at 2.21 Å, -0.71 e"], "bottom": ["1 F on 1 cation at 1.91 Å, -0.69 e", "1 O on 2 cations at 1.98 Å, -1.25 e", "3 O on 3 cations at 2.10 Å, -1.29 e"]}, "cell_A": [[5.248, 0.0, 0.0], [0.018, 7.142, 0.0], [0.0, 0.0, 29.0]], "fractional_positions": {"H": "0.9985 0.9027 0.7592", "O": "0.3792 0.9720 0.7566; 0.2564 0.5020 0.7406; 0.8573 0.8833 0.7382; 0.7234 0.4598 0.7311; 0.1114 0.2154 0.6944; 0.2157 0.7531 0.6782; 0.6149 0.1437 0.6758; 0.7131 0.7192 0.6680; 0.3413 0.4648 0.6341; 0.8443 0.4006 0.6184; 0.2506 0.0074 0.6161; 0.7495 0.9674 0.6052; 0.1096 0.7211 0.5723; 0.2194 0.2573 0.5547; 0.6121 0.6457 0.5538; 0.7210 0.2199 0.5453; 0.3551 0.9646 0.5120; 0.2580 0.5122 0.4926; 0.8540 0.8990 0.4926; 0.7521 0.4724 0.4838; 0.1130 0.2211 0.4516; 0.6037 0.1374 0.4307; 0.2297 0.7633 0.4302; 0.7291 0.7195 0.4204; 0.8382 0.3806 0.3793; 0.3032 0.4720 0.3777; 0.2419 0.0235 0.3677; 0.7434 0.9750 0.3560; 0.1536 0.7418 0.3165; 0.6628 0.6203 0.3163; 0.2458 0.2549 0.3022; 0.7583 0.2433 0.2995", "Zr": "0.4404 0.2356 0.7315; 0.9526 0.9754 0.6681; 0.4490 0.7405 0.6116; 0.9537 0.4797 0.5491; 0.4582 0.2421 0.4891; 0.9522 0.9901 0.4219; 0.4589 0.7520 0.3626; 0.9926 0.4767 0.3185", "Hf": "0.5020 0.7199 0.7284; 0.0021 0.4947 0.6809; 0.5147 0.2327 0.6080; 0.0175 0.9987 0.5508; 0.5228 0.7342 0.4840; 0.0228 0.5069 0.4325; 0.5171 0.2347 0.3555; 0.0142 0.0245 0.3034", "F": "0.9873 0.9470 0.2408"}}, "notes_on_the_results": {"doubts": ["The bare film that its change counts from is only metastable, 0.35 J/m² over one that has left the phase, in r²SCAN+rVV10."]}, "run_times": ["a crystal's r²SCAN+rVV10 relaxation in VASP, with steps from PET-MAD, 2 runs (12 atoms): 255 to 281 s each on 16 vCPUs (AMD EPYC, Intel Xeon).", "a search of the faces with the learned potential PET-MAD, 6 runs (48 to 50 atoms): 207 to 866 s each on 16 vCPUs (AMD EPYC, Intel Xeon).", "a film's r²SCAN+rVV10 relaxation in VASP, with steps from PET-MAD, 9 runs (48 to 50 atoms): 382 to 2,193 s each on 16 vCPUs (AMD EPYC, Intel Xeon).", "relaxations with the learned potential PET-MAD, 2 runs (48 to 50 atoms): 31 to 83 s each on 8 vCPUs (AMD EPYC, Intel Xeon).", "a film's single points in VASP, in r²SCAN+rVV10, r²SCAN, PBEsol and the LDA, with Bader's charges by critic2, 2 runs (48 to 50 atoms): 595 to 694 s each on 16 vCPUs (AMD EPYC, Intel Xeon).", "a film's one-shot HSE06 single point in VASP, after one in r²SCAN+rVV10, 2 runs (48 to 50 atoms): 753 to 780 s each on 16 vCPUs (AMD EPYC).", "a film's HSE06 single point in VASP, after one in r²SCAN+rVV10, 2 runs (48 to 50 atoms): 4,811 to 5,491 s each on 32 vCPUs (AMD EPYC).", "a crystal's single points in VASP, in r²SCAN+rVV10, r²SCAN, PBEsol and the LDA, with Bader's charges by critic2 (12 atoms): 135 s on 8 vCPUs (AMD EPYC).", "a crystal's one-shot HSE06 single point in VASP, after one in r²SCAN+rVV10, 3 runs (12 atoms): 174 to 210 s each on 8 vCPUs (AMD EPYC).", "a crystal's HSE06 single point in VASP, after one in r²SCAN+rVV10, 3 runs (12 atoms): 929 to 1,441 s each on 32 vCPUs (AMD EPYC).", "a crystal's single points in VASP, in r²SCAN+rVV10, r²SCAN, PBEsol and the LDA, with Bader's charges by critic2, 2 runs (12 atoms): 169 to 322 s each on 16 vCPUs (AMD EPYC).", "a molecule's r²SCAN+rVV10 relaxation in VASP, and its single points in the other functionals (2 atoms): 496 s on 16 vCPUs (AMD EPYC)."]}